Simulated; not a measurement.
{"formula": "TlCaAcCl6", "space_group": "P-31c", "property": "Bader charges", "method": {"name": "r²SCAN+rVV10, with Bader's analysis of the density", "program": "our DFT code", "known_error": "In our tests on over 100 crystals, our DFT code's and VASP's mean charges of an element differed by 0.01 e in the median, and by about 0.3 e at most, in perchlorates, where our DFT code's match a calculation with all the electrons."}, "notes": ["A Bader charge is not an oxidation state: in a salt it's usually smaller, and in an alloy it also counts how the atoms share the space.", "Our own script averages the atoms' charges, and gives any maximum of the density on a bond between two like atoms of a non-metal or metalloid to those atoms.", "The values leave out spin–orbit coupling.", "The remaining notes are on the crystal's structure and ground state.", "Without spin–orbit coupling, the gap in r²SCAN+rVV10 of a halide of Tl or Pb is typically about 10% too narrow.", "With spin–orbit coupling a gap in r²SCAN+rVV10 is usually too narrow, so it needn't be nearer the real one than the gap without."], "values": {"mean_charges_e": {"Tl": 0.79, "Ca": 1.6, "Ac": 2.27, "Cl": -0.78}, "mean_basin_volumes_Å3": {"Tl": 33.2, "Ca": 13.1, "Ac": 25.0, "Cl": 36.9}}, "structure": {"cell": {"a": 7.422, "c": 12.623}, "sites": [["Tl", "2b", 0, 0, 0], ["Ca", "2c", "1/3", "2/3", 0.25], ["Ac", "2d", "2/3", "1/3", 0.25], ["Cl", "12i", 0.016, 0.3751, 0.1292]], "relaxed_in": "r²SCAN+rVV10", "starting_structure": "a calculated one from the Alexandria database"}, "ground_state": {"method": "r²SCAN+rVV10", "program": "our DFT code", "energy_above_hull_meV_per_atom": 109, "magnetic_order": "none"}, "notes_on_the_results": {"notes": ["The basins leave out 3% of the cell, where the density is under 0.001 electrons per bohr³."]}, "run_times": {"this_property": ["Our DFT code, r²SCAN+rVV10 single point with Bader charges (18 atoms, 75 k-points): 36 s on 16 vCPUs (Intel Xeon)."]}}